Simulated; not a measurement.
{"formula": "TaVO5", "space_group": "Pnma", "property": "Bader charges", "method": {"name": "r²SCAN, with Bader's analysis of the density", "program": "our DFT code", "known_error": "In our tests on over 100 crystals, our DFT code's and VASP's mean charges of an element differed by 0.01 e in the median, and by about 0.3 e at most, in perchlorates, where our DFT code's match a calculation with all the electrons."}, "notes": ["Sites are numbered by element in the order of the structure's list, and are given only where an element's atoms differ by 0.05 e or more.", "A Bader charge is not an oxidation state: in a salt it's usually smaller, and in an alloy it also counts how the atoms share the space.", "Our own script averages the atoms' charges, and gives any maximum of the density on a bond between two like atoms of a non-metal or metalloid to those atoms.", "The values leave out spin–orbit coupling.", "The remaining notes are on the crystal's structure and ground state.", "In our tests on thirteen oxides of pentavalent V, the gap in r²SCAN was from 13% narrower than the measured one to 30% wider, and more often wider."], "values": {"mean_charges_e": {"Ta": 3.11, "V": 2.33, "O": -1.09}, "charges_of_unlike_sites_e": {"O1": -1.17, "O2": -1.08, "O3": -1.07, "O4": -1.06}, "mean_basin_volumes_Å3": {"Ta": 9.1, "V": 7.8, "O": 17.3}}, "structure": {"cell": {"a": 11.896, "b": 5.549, "c": 6.975}, "sites": [["Ta", "4c", 0.0586, 0.25, 0.1573], ["V", "4c", 0.3456, 0.25, 0.9701], ["O", "4a", 0, 0, 0], ["O", "4c", 0.2046, 0.25, 0.0276], ["O", "4c", 0.4233, 0.25, 0.1767], ["O", "8d", 0.1238, -0.0006, 0.3417]], "relaxed_in": "r²SCAN", "starting_structure": "a measured one from the Crystallography Open Database"}, "ground_state": {"method": "r²SCAN", "program": "our DFT code", "energy_above_hull_meV_per_atom": 0, "magnetic_order": "none"}, "notes_on_the_results": {"notes": ["The basins leave out 10% of the cell, where the density is under 0.001 electrons per bohr³."]}, "run_times": {"this_property": ["Our DFT code, r²SCAN single point with Bader charges (28 atoms, 80 k-points): 22 s on 16 vCPUs (Intel Xeon)."]}}